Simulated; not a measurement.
{"property": "formation energy and charge levels of a defect in a 2D semiconductor or insulator", "host": "monolayer ZrS₂ (1T)", "formula": "ZrS2", "defect": "Ni on a site of Zr", "symbol": "Ni_Zr", "series": ["Atoms on a site of Zr, in monolayer ZrS₂, with what is put in changing", "Monolayers with Ni on the site of a cation, with the host changing"], "method": "Plane-wave PAW DFT in our DFT code, on a free-standing monolayer that repeats only in its plane, with no symmetry and no vibrations. r²SCAN+rVV10 made 85 rough relaxations in a cell of 36 sites at one k-point, from different sites, remade bonds, random moves and net spins, and from the lowest neutral shapes among 120 relaxations in a learned potential. The search had no starts from the learned potential PET-MAD. In 3,051 other cases its starts gave a neutral form over 0.1 eV (4% of a typical gap) below the other first starts' in 1.0%, and such a form of another defect in 2.4%. That test covered only neutral states. r²SCAN+rVV10 relaxed the lowest few at each charge in the main cell of 108 sites at Γ, and HSE06, which has no dispersion here, relaxed the lowest few of those, and each charge's shape at the next. r²SCAN+rVV10 also tried HSE06's lowest. rev-vdW-DF2 relaxed only r²SCAN+rVV10's lowest, or failing that HSE06's. Each of these three functionals has its own lattice, which is held. Forces were brought under 0.025 eV/Å. The charges from −2 to +2 were tried. The screened hybrid is a single point on HSE06's structure. It is r²SCAN with a share of exact exchange that follows the sheet's calculated screening, from 9% at short range to 100% at long range. Spin–orbit coupling is only in the values that name it, which are single points with any moment along the normal. Each listed charge's lowest state in the main cell was tested by our DFT code's search for lower electronic states. A charged cell is corrected to a lone defect by our own form of the dielectric-slab correction (after Komsa and others, Phys. Rev. X 4, 031044), with r²SCAN+rVV10's static polarisabilities and the far atoms' potentials.", "lab_check_and_known_error": "This kind missed its lab check for levels, sites and ionisation energies, and passed it for the type of doping. The levels were measured by tunnelling in Mo and W dichalcogenides on substrates, while these sheets are free, and are themselves uncertain by 0.1 to 0.35 eV. With spin–orbit shifts added, HSE06's one-electron levels missed 21 measured depths by 0.30 eV on average (14% of the gap, against a mark of 10%), mostly by being shallower, and ordered 87% of clearly different pairs rightly. Its charge transition levels missed 12 by 0.29 eV (15%), the screened hybrid's by 0.27 (14%), and both ordered only 55% rightly. HSE06 had the measured type of doping in 24 of 26 cases, and the site, shape or spin in 10 of 14, some of them measured on thicker crystals, and two hosts' ionisation energies missed by 3% on average. Before doubtful measurements were set aside those were 25 of 29, 10 of 15 and, for three hosts, 6%. No formation energy was checked against a measurement. In r²SCAN+rVV10, and mostly in Mo and W dichalcogenides, a cell about twice as large moved formation energies and levels by 0.02 eV on average (under 1% of the mean energy or gap), though a shallow carrier's can move by 0.2. In that functional VASP repeated 49 formation energies to 0.02 eV on average (0.7% of their mean size), and 99 levels to under 0.01 eV (0.3% of the gap). In 59 cases from across this kind, a search with three times the starts found an HSE06 state that was over 0.1 eV lower (4% of a typical gap) at 10 of 195 charges, by up to 0.85 eV, though at none in a Mo or W dichalcogenide.", "definitions": "A defect counts as named while its guests stay near their sites and no other atom leaves its own by most of a bond. Other defects of the same atoms, such as swaps, weren't searched in full. Charge transition levels are thermodynamic, between the lowest shapes and spins found at each charge, and include the weakly screened energy of charging a sheet in vacuum. Of the band gaps, only the screened hybrid's and G₀W₀'s have that energy too, so a level just beyond another method's edge (a negative depth) can be inside a free sheet's gap. The screened hybrid's depths can be a few tenths of an eV too large, as its gap is mostly wider than G₀W₀'s and lacks spin–orbit coupling. A substrate or a dielectric would narrow the gap, and make donors and acceptors shallower. A carrier spreads over the cell if its mean weight on the outer half of the atoms is over 60% of that on all. A charge that is only such a carrier isn't counted, and a method that doesn't hold a charge has no value for its levels. A defect that is positive at mid-gap acts as a donor, and one that is negative as an acceptor, while a neutral one may still be a deep trap. There two charges are given where a level lies within 0.1 eV, and a neutral defect's spread carrier counts as given up. The screening length is 2π times the in-plane polarisability. One-electron levels are Kohn–Sham eigenvalues above that method's valence band, aligned by the far atoms with no charge correction. They're among the ten bands on either side of the last filled one, less those that spread over the cell. Without spin or spin–orbit coupling each holds two electrons. HSE06's solid reservoirs have r²SCAN+rVV10's cells, which are scaled to its own minimum unless they hold layers, chains or molecules. In a limit that is rich in one of the host's elements, the monolayer sets the other's, and no further compound is considered. A method in which the monolayer is unstable against its elements has no such limits. Heights count from the bent sheet, and nearest atoms are in Å from the defect's middle, with z along the normal. Moments are Hirshfeld's. A small v is a vacancy.", "notes": ["The functionals differ over magnetic metals, and HSE06 suits them least, so formation energies from metallic Ni are less sure, though the levels don't rest on that. In HSE06, r²SCAN+rVV10 and rev-vdW-DF2 that metal has 0.9, 0.7 and 0.6 μB, and a cohesion of 3.4, 4.8 and 4.9 eV an atom.", "Ni_Zr(0) is counted, in r²SCAN+rVV10 and the runs that start from it, with a net spin of 0 μB and another shape. There: One Ni lies on a site of Zr, with 6 S at 2.33 Å.", "In HSE06 the charge +2 isn't listed as stable, since it's the lowest only at Fermi levels where the perfect sheet itself traps carriers, or within 0.05 eV of those.", "In HSE06 the charge -1 is stable over less than 0.15 eV, which is within the method's error."], "host_values": {"lattice_constants_Å": {"HSE06": [3.678], "r²SCAN+rVV10": [3.678], "rev-vdW-DF2": [3.664]}, "bonds_in_HSE06_Å": {"Zr–S": [2.56]}, "band_gap_eV": {"HSE06": 2.05, "screened hybrid": 2.86, "r²SCAN+rVV10": 1.54, "rev-vdW-DF2": 1.14, "r²SCAN+rVV10 with spin–orbit coupling": 1.49, "G₀W₀ from r²SCAN, on HSE06's structure": 2.77}, "valence_band_from_the_vacuum_eV": {"HSE06": -7.11, "screened hybrid": -7.51, "r²SCAN+rVV10": -6.8, "rev-vdW-DF2": -6.59, "r²SCAN+rVV10 with spin–orbit coupling": -6.76}, "static_screening_length_in_r²SCAN+rVV10_Å": 122.3, "carriers_trapped_by_the_perfect_sheet": {"about": "In the same cells and methods, the sheet with no defect was searched for a pair of holes or of electrons that traps itself, from joined atoms and broken bonds, and in HSE06 for a single carrier, from a few distortions. A positive depth means that they are lower trapped than in the band, and a negative one that the state is metastable. No barrier to trapping was calculated, and none of this was checked against a measurement.", "states": [{"carriers": "two holes", "structure_in_HSE06": "Of the host's atoms, these have drawn together: S–S from 3.68 to 2.08 Å. Of the host's atoms, these have drawn apart: S–Zr from 2.56 to 3.67 Å (×2). The sheet bends by 0.3 Å across the cell.", "transition": "(+2/0)", "above_the_valence_band_eV": {"HSE06": -0.04, "screened hybrid": 0.24, "r²SCAN+rVV10": -0.44}}]}, "formation_energy_eV_per_formula_unit": {"HSE06": -5.29, "r²SCAN+rVV10": -5.19, "rev-vdW-DF2": -4.7}}, "formation_energy_when_neutral_eV": {"caution": "Some of these results are doubtful; see the notes after them.", "from fcc Ni and hcp Zr": {"HSE06": 5.6, "r²SCAN+rVV10": 5.82, "rev-vdW-DF2": 5.33}, "on the two limits": "They are lower bounds, since a guest's own compounds with the host's elements may form first, which can raise them by several eV.", "Zr-rich, with Ni from fcc Ni": {"HSE06": 5.6, "r²SCAN+rVV10": 5.82, "rev-vdW-DF2": 5.33}, "S-rich, with Ni from fcc Ni": {"HSE06": 0.31, "r²SCAN+rVV10": 0.63, "rev-vdW-DF2": 0.63}, "notes_on_the_results": {"caution": ["At the charge 0, r²SCAN+rVV10 has another shape or spin than HSE06, and rev-vdW-DF2 starts from that."]}}, "charge_with_the_Fermi_level_at_mid_gap": {"HSE06": "0 or -1", "screened hybrid": "-1", "r²SCAN+rVV10": "0 or -1", "rev-vdW-DF2": "0"}, "charges_stable_within_the_gap": {"HSE06": [1, 0, -1, -2], "screened hybrid": [2, 1, 0, -1, -2]}, "charge_transition_levels": [{"transition": "(+2/+1)", "caution": "Some of these results are doubtful; see the notes after them.", "from_the_vacuum_eV": {"HSE06": -7.11, "screened hybrid": -7.06, "r²SCAN+rVV10": -6.88, "rev-vdW-DF2": -6.72, "r²SCAN+rVV10 with spin–orbit coupling": -6.88}, "above_the_valence_band_eV": {"HSE06": 0.0, "screened hybrid": 0.44, "r²SCAN+rVV10": -0.08, "rev-vdW-DF2": -0.13, "r²SCAN+rVV10 with spin–orbit coupling": -0.12}, "below_the_conduction_band_eV": {"HSE06": 2.05, "screened hybrid": 2.41, "r²SCAN+rVV10": 1.61, "rev-vdW-DF2": 1.27, "r²SCAN+rVV10 with spin–orbit coupling": 1.61}, "notes_on_the_results": {"caution": ["In HSE06 the perfect sheet's own level for trapped holes is deeper than this one or within 0.2 eV of it, so in this step the defect holds them little better, if at all. At the charge +1 the carrier is lower when spread over the cell in r²SCAN+rVV10, where a higher state that holds it is counted."]}}, {"transition": "(+1/0)", "caution": "Some of these results are doubtful; see the notes after them.", "from_the_vacuum_eV": {"HSE06": -6.94, "screened hybrid": -6.87, "r²SCAN+rVV10": -7.05, "rev-vdW-DF2": -7.1, "r²SCAN+rVV10 with spin–orbit coupling": -7.05}, "above_the_valence_band_eV": {"HSE06": 0.17, "screened hybrid": 0.64, "r²SCAN+rVV10": -0.25, "rev-vdW-DF2": -0.5, "r²SCAN+rVV10 with spin–orbit coupling": -0.29}, "below_the_conduction_band_eV": {"HSE06": 1.89, "screened hybrid": 2.22, "r²SCAN+rVV10": 1.78, "rev-vdW-DF2": 1.64, "r²SCAN+rVV10 with spin–orbit coupling": 1.78}, "notes_on_the_results": {"caution": ["At the charge 0, r²SCAN+rVV10 has another shape or spin than HSE06, and rev-vdW-DF2 starts from that. At the charge +1 the carrier is lower when spread over the cell in r²SCAN+rVV10, where a higher state that holds it is counted."]}}, {"transition": "(0/-1)", "caution": "Some of these results are doubtful; see the notes after them.", "from_the_vacuum_eV": {"HSE06": -6.02, "screened hybrid": -6.25, "r²SCAN+rVV10": -5.98, "rev-vdW-DF2": -5.8, "r²SCAN+rVV10 with spin–orbit coupling": -5.97}, "above_the_valence_band_eV": {"HSE06": 1.09, "screened hybrid": 1.25, "r²SCAN+rVV10": 0.82, "rev-vdW-DF2": 0.8, "r²SCAN+rVV10 with spin–orbit coupling": 0.79}, "below_the_conduction_band_eV": {"HSE06": 0.96, "screened hybrid": 1.61, "r²SCAN+rVV10": 0.71, "rev-vdW-DF2": 0.34, "r²SCAN+rVV10 with spin–orbit coupling": 0.71}, "notes_on_the_results": {"caution": ["At the charge 0, r²SCAN+rVV10 has another shape or spin than HSE06, and rev-vdW-DF2 starts from that."]}}, {"transition": "(-1/-2)", "from_the_vacuum_eV": {"HSE06": -5.93, "screened hybrid": -5.86, "r²SCAN+rVV10": -5.59, "rev-vdW-DF2": -5.3, "r²SCAN+rVV10 with spin–orbit coupling": -5.58}, "above_the_valence_band_eV": {"HSE06": 1.18, "screened hybrid": 1.65, "r²SCAN+rVV10": 1.21, "rev-vdW-DF2": 1.29, "r²SCAN+rVV10 with spin–orbit coupling": 1.17}, "below_the_conduction_band_eV": {"HSE06": 0.87, "screened hybrid": 1.21, "r²SCAN+rVV10": 0.32, "rev-vdW-DF2": -0.15, "r²SCAN+rVV10 with spin–orbit coupling": 0.32}}], "agreement_of_the_methods": "HSE06, r²SCAN+rVV10 and rev-vdW-DF2 agree on the sign of the formation energy from the elements, and span 0.49 eV, or 8% of the largest. HSE06, screened hybrid, r²SCAN+rVV10 and rev-vdW-DF2 disagree on its charge at mid-gap, though a level lies close to there. From the vacuum, the 4 functionals' (+2/+1) levels span 0.39 eV, or 19% of HSE06's gap. From the vacuum, the 4 functionals' (+1/0) levels span 0.23 eV, or 11% of HSE06's gap. From the vacuum, the 4 functionals' (0/-1) levels span 0.45 eV, or 22% of HSE06's gap. From the vacuum, the 4 functionals' (-1/-2) levels span 0.63 eV, or 31% of HSE06's gap.", "states": [{"charge": 2, "method": "HSE06", "net_spin_μB": 0, "structure": "One Ni lies on a site of Zr, with 6 S at 2.25 (×2), 2.28 (×2), 2.30 and 2.35 Å. Of the host's atoms, these have drawn together: S–S from 3.68 to 2.02 Å. Of the host's atoms, these have drawn apart: S–Zr from 2.56 to 3.67 Å and S–Zr from 2.56 to 3.68 Å.", "Bader_charges_e": ["Ni +0.74"], "one_electron_levels_in_the_gap_eV": {"HSE06": ["1.65 (×2): empty, 55% on S, 28% on Ni, 18% on Zr"], "r²SCAN+rVV10 with spin–orbit coupling": ["0.96 (×4): empty"]}, "charge_correction_eV": 1.76, "nearest_atoms": ["Ni 0.00 0.00 -0.13", "S 1.52 -0.28 1.51", "S 0.52 1.47 1.51", "S -1.64 -0.95 1.16", "S 0.09 -1.90 -1.39", "S -1.60 1.02 -1.40", "S 1.69 0.97 -1.44", "Zr -3.62 0.02 -0.17", "Zr -1.79 -3.16 -0.16", "Zr 3.78 0.12 -0.23", "Zr 2.00 3.21 -0.23", "Zr -2.05 3.30 -0.37", "Zr 1.83 -3.43 -0.36"], "next_states_found": [{"higher_by_eV": {"HSE06": 0.25}, "net_spin_μB": 0, "structure": "One Ni lies 0.34 Å sideways from a site of Zr, with 6 S at 2.22 (×2), 2.26 (×2) and 2.34 (×2) Å and 3 Zr at 3.45 and 3.53 (×2) Å. Around a taken site of Zr, S–S has closed from 3.68 to 3.15 Å (×2). Of the host's atoms, these have drawn together: S–S from 3.57 to 2.14 Å. The sheet bends by 0.3 Å across the cell."}, {"higher_by_eV": {"HSE06": 0.64}, "net_spin_μB": 4, "structure": "One S lies 0.06 Å along the normal and 1.35 Å sideways from a site of Zr, with 1 S at 2.06 Å, 1 Ni at 2.23 Å and 2 Zr at 2.75 and 3.00 Å. From it, that site's other neighbours are 4 S at 2.80, 3.45 and 3.63 (×2) Å. One Ni lies 0.51 Å along the normal and 0.78 Å sideways from a site of Zr, with 4 S at 2.18, 2.21 (×2) and 2.23 Å and 2 Zr at 3.15 Å. A site of S is empty, and around it Zr–Zr is 4.06 Å, against 3.68 Å in the perfect sheet. Those two sites are 2.56 Å apart. The sheet bends by 0.3 Å across the cell."}]}, {"charge": 1, "method": "HSE06", "net_spin_μB": 1, "structure": "One Ni lies 0.19 Å along the normal and 0.49 Å sideways from a site of Zr, with 5 S at 2.23 (×2), 2.25, 2.29 and 2.41 Å and 2 Zr at 3.27 and 3.30 Å. From it, that site's other neighbours are 1 S at 3.29 Å. Of the host's atoms, these have drawn together: S–S from 3.57 to 2.11 Å. The sheet bends by 0.4 Å across the cell.", "largest_moments_μB": ["Ni 1.01", "S 0.10", "S -0.08", "S -0.08"], "Bader_charges_e": ["Ni +0.81"], "one_electron_levels_in_the_gap_eV": {"HSE06": ["0.98: up, empty, 70% on S, 21% on Ni, 9% on Zr", "1.83: down, empty, 51% on S, 35% on Ni, 14% on Zr"], "r²SCAN+rVV10 with spin–orbit coupling": ["0.59: empty", "0.96: empty", "1.03: empty"]}, "charge_correction_eV": 0.45, "nearest_atoms": ["Ni 0.00 0.00 -0.14", "S 0.14 -2.18 -0.66", "S 1.33 -1.51 0.95", "S 0.07 1.69 1.31", "S -1.87 0.54 -1.23", "S 1.75 0.63 -1.68", "S -2.01 -1.56 1.94", "Zr 1.82 2.71 -0.30", "Zr -1.86 2.73 0.02", "Zr -3.62 -0.51 0.47", "Zr 3.70 -0.41 -0.44", "Zr -1.95 -3.64 0.64"], "next_states_found": [{"higher_by_eV": {"HSE06": 0.01}, "net_spin_μB": 1, "structure": "One Ni lies 0.18 Å sideways from a site of Zr, with 5 S at 2.27 (×2), 2.30 (×2) and 2.52 Å and 2 Zr at 3.45 Å. From it, that site's other neighbours are 1 S at 2.83 Å. Of the host's atoms, these have drawn together: S–S from 3.68 to 2.01 Å. Of the host's atoms, these have drawn apart: S–Zr from 2.56 to 3.61 Å and S–Zr from 2.56 to 3.62 Å. The sheet bends by 0.2 Å across the cell."}, {"higher_by_eV": {"HSE06": 0.02}, "net_spin_μB": 1, "structure": "One Ni lies 0.43 Å sideways from a site of Zr, with 6 S at 2.24 (×2), 2.26 (×2) and 2.69 (×2) Å and 3 Zr at 3.29 and 3.45 (×2) Å. Of the host's atoms, these have drawn together: S–S from 3.57 to 2.12 Å. The sheet bends by 0.3 Å across the cell."}]}, {"charge": 0, "method": "HSE06", "net_spin_μB": 2, "structure": "One Ni lies 0.51 Å sideways from a site of Zr, with 6 S at 2.33 (×2), 2.42 (×2) and 2.63 (×2) Å and 3 Zr at 3.14 and 3.37 (×2) Å. Of the host's atoms, these have drawn together: S–S from 3.57 to 2.15 Å. The sheet bends by 0.3 Å across the cell.", "largest_moments_μB": ["Ni 1.49", "S 0.07", "S 0.07", "S 0.06", "S 0.06"], "Bader_charges_e": ["Ni +0.88"], "one_electron_levels_in_the_gap_eV": {"HSE06": [], "r²SCAN+rVV10 with spin–orbit coupling": ["1.04 (×4): empty"]}, "nearest_atoms": ["Ni 0.00 0.00 0.00", "S 0.51 2.21 0.84", "S 1.65 1.55 -0.86", "S -1.70 -0.69 1.44", "S 0.25 -1.82 -1.45", "S 1.97 -0.69 1.58", "S -1.59 1.36 -1.60", "Zr -1.57 -2.72 -0.01", "Zr 2.02 -2.69 0.12", "Zr -3.34 0.41 -0.13", "Zr -1.62 3.58 -0.45", "Zr 3.91 0.39 0.44"], "next_states_found": [{"higher_by_eV": {"HSE06": 0.31}, "net_spin_μB": 0, "structure": "One Ni lies on a site of Zr, with 6 S at 2.32 Å."}, {"higher_by_eV": {"HSE06": 0.84}, "net_spin_μB": 2, "structure": "One Ni lies on a site of Zr, with 6 S at 2.33 (×4) and 2.67 (×2) Å and 2 Zr at 3.55 Å. The sheet bends by 0.2 Å across the cell."}]}, {"charge": -1, "method": "HSE06", "net_spin_μB": 1, "structure": "One Ni lies on a site of Zr, with 6 S at 2.34 (×4) and 2.66 (×2) Å and 2 Zr at 3.56 Å. The sheet bends by 0.2 Å across the cell.", "largest_moments_μB": ["Ni 1.07", "S 0.07", "S 0.07", "S -0.07", "S -0.07", "S -0.06", "S -0.06"], "Bader_charges_e": ["Ni +0.88"], "one_electron_levels_in_the_gap_eV": {"HSE06": ["1.40: up, empty, 63% on S, 22% on Ni, 15% on Zr"], "r²SCAN+rVV10 with spin–orbit coupling": ["0.15: filled", "1.01: empty"]}, "charge_correction_eV": 0.45, "nearest_atoms": ["Ni 0.00 0.00 0.00", "S 0.07 1.95 1.29", "S 1.72 -0.92 1.29", "S -0.07 -1.95 -1.29", "S -1.72 0.92 -1.29", "S 1.84 1.06 -1.60", "S -1.84 -1.06 1.60", "Zr -1.78 3.08 0.00", "Zr 1.78 -3.08 0.00", "Zr 1.84 3.10 -0.21", "Zr -1.84 -3.10 0.21", "Zr 3.61 0.04 -0.21", "Zr -3.61 -0.04 0.21"], "next_states_found": [{"higher_by_eV": {"HSE06": 0.63}, "net_spin_μB": 3, "structure": "One Ni lies on a site of Zr, with 6 S at 2.54 Å and 6 Zr at 3.56 Å."}]}, {"charge": -2, "method": "HSE06", "net_spin_μB": 2, "structure": "One Ni lies on a site of Zr, with 6 S at 2.54 Å and 6 Zr at 3.56 Å.", "largest_moments_μB": ["Ni 1.55", "S 0.05", "S 0.05", "S 0.05", "S 0.05", "S 0.05", "S 0.05"], "Bader_charges_e": ["Ni +0.95"], "one_electron_levels_in_the_gap_eV": {"HSE06": ["0.09 (×2): up, filled, 80% on S, 11% on Ni, 10% on Zr"], "r²SCAN+rVV10 with spin–orbit coupling": ["0.32 (×2): filled"]}, "charge_correction_eV": 1.8, "nearest_atoms": ["Ni 0.00 0.00 0.00", "S 1.81 1.05 -1.43", "S 1.81 -1.05 1.43", "S -1.81 -1.05 1.43", "S 0.00 2.09 1.43", "S 0.00 -2.09 -1.43", "S -1.81 1.05 -1.43", "Zr -1.78 3.08 0.00", "Zr 1.78 -3.08 0.00", "Zr 3.56 0.00 0.00", "Zr 1.78 3.08 0.00", "Zr -1.78 -3.08 0.00", "Zr -3.56 0.00 0.00"]}], "lowest_neutral_shapes_of_the_search": [{"method": "r²SCAN+rVV10, roughly, in the small cell", "above_the_lowest_eV": 0.0, "net_spin_μB": 0, "structure": "One Ni lies on a site of Zr, with 6 S at 2.34 Å."}, {"method": "r²SCAN+rVV10, roughly, in the small cell", "above_the_lowest_eV": 0.54, "net_spin_μB": 2, "structure": "One Ni lies 0.51 Å sideways from a site of Zr, with 6 S at 2.31 (×2), 2.38 (×2), 2.60 and 2.65 Å and 3 Zr at 3.11, 3.34 and 3.39 Å. Of the host's atoms, these have drawn together: S–S from 3.58 to 2.17 Å. The sheet bends by 0.2 Å across the cell."}, {"method": "r²SCAN+rVV10, roughly, in the small cell", "above_the_lowest_eV": 0.55, "net_spin_μB": 2, "structure": "One Ni lies 0.14 Å along the normal and 0.55 Å sideways from a site of Zr, with 5 S at 2.30 (×2), 2.38 (×2) and 2.42 Å and 3 Zr at 3.12, 3.20 and 3.56 Å. From it, that site's other neighbours are 1 S at 3.02 Å. Of the host's atoms, these have drawn together: S–S from 3.58 to 2.17 Å. The sheet bends by 0.2 Å across the cell."}, {"method": "r²SCAN+rVV10, roughly, in the small cell", "above_the_lowest_eV": 0.63, "net_spin_μB": 2, "structure": "One Ni lies 0.24 Å sideways from a site of Zr, with 6 S at 2.26 (×2), 2.30 (×2), 2.61 and 2.72 Å and 3 Zr at 3.37, 3.48 and 3.54 Å. Around a taken site of Zr, S–S has closed from 3.58 to 2.69 Å. The sheet bends by 0.2 Å across the cell."}], "run_times": ["r²SCAN+rVV10 single point in our DFT code (36 atoms): 11 s on 4 vCPUs (AMD EPYC).", "r²SCAN+rVV10 rough relaxations of the search, up to eight in turn, in our DFT code, 23 runs (36 atoms): 53 to 845 s each on 4 vCPUs (AMD EPYC 9755).", "relaxations with a learned potential, and not DFT (36 atoms): 2 s on one shared H100.", "r²SCAN+rVV10 single point in our DFT code, 7 runs (108 atoms): 29 to 180 s each on 16 vCPUs (AMD EPYC, AMD EPYC 9755, Intel Xeon Platinum 8259CL).", "r²SCAN+rVV10 relaxation in our DFT code, 16 runs (108 atoms): 97 to 472 s each on 16 vCPUs (AMD EPYC 9755, Intel Xeon 6975P-C).", "HSE06 single point in our DFT code (108 atoms): 15 s on one H200.", "HSE06 relaxation in our DFT code, 20 runs (108 atoms): 13 to 31 s each on one H100.", "HSE06 search for a lower electronic state in our DFT code, 6 runs (108 atoms): 34 to 92 s each on one H100.", "r²SCAN+rVV10 search for a lower electronic state in our DFT code, 5 runs (108 atoms): 312 to 567 s each on 16 vCPUs (AMD EPYC 9755).", "screened hybrid single point in our DFT code (108 atoms): 24 s on one H100.", "screened hybrid single point with a search for a lower electronic state in our DFT code, 5 runs (108 atoms): 50 to 105 s each on one H100.", "rev-vdW-DF2 single point in our DFT code (108 atoms): 21 s on 16 vCPUs (AMD EPYC).", "rev-vdW-DF2 relaxation with a search for a lower electronic state in our DFT code, 5 runs (108 atoms): 81 to 396 s each on 16 vCPUs (AMD EPYC 9755, Intel Xeon 6975P-C).", "r²SCAN+rVV10 spin–orbit single point in our DFT code (108 atoms): 16 s on one H200.", "r²SCAN+rVV10 spin–orbit single point with a search for a lower electronic state in our DFT code, 5 runs (108 atoms): 23 to 31 s each on one H100."]}